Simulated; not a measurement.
{"formula": "ZrCl2", "space_group": "R3m", "property": "phonon spectrum", "method": {"name": "harmonic phonons by finite displacements in r²SCAN+rVV10", "program": "The DFT code for the forces and phonopy 4.13 for the interpolation, with our own scripts for the force constants and sums", "known_error": "In our tests of r²SCAN on insulators without moments, the highest optical frequency at Γ, without any longitudinal shift, was typically 1.3% from the measured one (91 crystals) and the entropy at 298 K 1.2% (62), with nine in ten within about 6 and 4%, but one soft polar mode was 30% too low."}, "notes": ["The force constants are from frozen waves at 8 distinct wavevectors, on a superlattice that is at least 13 Å across.", "The LO–TO splitting is from Born charges and ε∞ found by perturbation theory with r²SCAN.", "The optical frequencies at Γ are without the shift of the longitudinal modes.", "The sums over the modes are given whether or not the crystal survives to each temperature, and leave out anharmonicity and thermal expansion.", "An instability between the calculated wavevectors could be missed, as could a weak one to a uniform strain.", "The Debye temperature is that of a Debye spectrum with the same mean frequency, and can lie far from the usual one, which rests on the sound waves.", "The dispersion's lines are in the reciprocal axes of the conventional cell, and run from Γ up to the wave that doubles the primitive cell. A point with * is interpolated, which is least sure for the lowest branches, and can make a real mode imaginary. At ζ = 0 the longitudinal modes have their shift for that direction.", "Wavevectors q are in the reciprocal axes of the conventional cell."], "caution": "The crystal's structure or ground state is in some doubt; see the notes after the results.", "values": {"has_imaginary_modes": false, "highest_frequency_cm-1": 357, "optical_frequencies_at_gamma_cm-1": [199, 199, 258, 258, 278, 343], "highest_longitudinal_frequency_at_gamma_cm-1": 351, "frequencies_at_zone_boundary_cm-1": {"q = (0, 0, 3/2)": [24, 24, 52, 196, 196, 260, 260, 266, 357], "q = (1/2, 0, 1/2)": [141, 152, 180, 221, 237, 259, 259, 295, 298], "q = (0, 1/2, 1)": [143, 155, 178, 217, 241, 258, 261, 291, 298]}, "dispersion_cm-1": {"(ζ, 0, 0)": {"ζ = 0": [0, 0, 0, 199, 199, 258, 264, 278, 343], "ζ = 3/8*": [130, 130, 173, 217, 242, 247, 260, 299, 301], "ζ = 3/4": [80, 99, 141, 208, 237, 240, 260, 292, 322], "ζ = 9/8*": [49, 57, 83, 199, 213, 246, 260, 282, 343], "ζ = 3/2": [143, 155, 178, 217, 241, 258, 261, 291, 298]}, "(ζ, ζ, 0)": {"ζ = 0": [0, 0, 0, 199, 199, 258, 264, 278, 343], "ζ = 1/6*": [95, 114, 153, 215, 236, 239, 263, 300, 310], "ζ = 1/4": [142, 153, 172, 230, 242, 244, 268, 293, 295], "ζ = 1/3*": [157, 170, 172, 235, 244, 247, 273, 285, 290], "ζ = 1/2": [143, 155, 178, 217, 241, 258, 261, 291, 298]}, "(0, 0, ζ)": {"ζ = 0": [0, 0, 0, 199, 199, 258, 258, 278, 351], "ζ = 3/8*": [9, 9, 19, 198, 198, 258, 258, 276, 352], "ζ = 3/4*": [17, 17, 36, 197, 197, 259, 259, 272, 354], "ζ = 9/8*": [22, 22, 48, 196, 196, 259, 259, 268, 356], "ζ = 3/2": [24, 24, 52, 196, 196, 260, 260, 266, 357]}}, "density_of_states": {"bin_width_cm-1": 20, "percent_of_modes": [0, 1, 2, 2, 3, 3, 6, 9, 8, 1, 7, 10, 17, 10, 16, 4, 2, 1]}, "mean_frequency_cm-1": 217, "mean_frequency_by_element_cm-1": {"Zr": 197, "Cl": 227}, "debye_temperature_of_the_mean_frequency_K": 417, "widest_gap_cm-1": 16, "branch_groups": [{"branches": 3, "range_cm-1": [0, 180], "kinetic_energy_percent": {"Zr": 58, "Cl": 42}}, {"branches": 6, "range_cm-1": [196, 357], "kinetic_energy_percent": {"Cl": 79, "Zr": 21}}], "zero_point_energy_meV_per_atom": 40.4, "vibrational_free_energy_meV_per_atom": {"50 K": 40, "100 K": 38, "200 K": 25, "298 K": 2, "600 K": -111, "1000 K": -319}, "vibrational_entropy_J_per_K_mol_atoms": {"50 K": 1.6, "100 K": 6.9, "200 K": 18.3, "298 K": 26.9, "600 K": 43.4, "1000 K": 56.0}, "isochoric_heat_capacity_J_per_K_mol_atoms": {"50 K": 3.7, "100 K": 12.1, "200 K": 20.2, "298 K": 22.6, "600 K": 24.3, "1000 K": 24.7}, "isochoric_specific_heat_at_298_K_J_per_g_K": 0.418, "mean_on_site_force_constant_N_per_m": {"Zr": 245, "Cl": 116}, "rms_displacement_along_one_axis_at_298_K_Å": {"Zr": 0.077, "Cl": 0.091}, "rms_displacement_along_one_axis_at_0_K_Å": {"Zr": 0.035, "Cl": 0.049}, "rms_displacement_by_axis_at_298_K_Å": {"Zr": {"c": 0.089, "perpendicular to c": 0.07}, "Cl": {"c": 0.097, "perpendicular to c": 0.088}}}, "measured": ["Measured: heat capacity 72.6 J/(mol K) (trigonal, 298 K).", "Measured: heat capacity 72.6 J/(mol K), or 24.2 J/(K·mol of atoms) (trigonal, 298 K).", "Measured: standard entropy 110 J/(mol K) (trigonal, 298 K)."], "structure": {"cell": {"a": 3.389, "c": 19.378}, "sites": [["Zr", "3a", 0, 0, 0], ["Cl", "3a", 0, 0, 0.245], ["Cl", "3a", 0, 0, 0.4217]], "relaxed_in": "r²SCAN+rVV10", "starting_structure": "a measured one from the Crystallography Open Database"}, "ground_state": {"method": "r²SCAN+rVV10", "program": "dft", "energy_above_hull_meV_per_atom": 0, "magnetic_order": "none"}, "notes_on_the_results": {"notes": ["The zone's boundary is listed only where a wave doubles the cell. The softest mode there has 57% of its kinetic energy on Zr and 43% on Cl, and moves the atoms mostly perpendicular to c.", "The remaining notes are on the crystal's structure and ground state.", "Learned potentials relaxed some other structures of this formula and put them higher, and DFT didn't calculate them, so one may still be lower.", "At its size, the gap in r²SCAN+rVV10 is typically 20 to 40% too narrow, by our tests, and can be under half the real one."]}, "run_times": {"this_property": ["r²SCAN+rVV10 single point, 22 runs: from 8 s (3 atoms, 512 k-points) to 28 s (6 atoms, 256 k-points) on 4 vCPUs (AMD EPYC), summing to 6.9 min.", "r²SCAN+rVV10 single point, 22 runs (12 atoms, 128 k-points): 11 to 16 s each on 16 vCPUs (AMD EPYC), summing to 4.6 min.", "r²SCAN DFPT permittivity and Born charges with their ground state (3 atoms, 256 k-points, further k-points of its own for the field's response): 24 s on 4 vCPUs (AMD EPYC).", "phonopy, phonon spectrum and thermal properties from given force constants (3 atoms): 2 s on 4 vCPUs (AMD EPYC).", "phonopy, phonon density of states from given force constants (3 atoms): 2 s on 4 vCPUs (AMD EPYC).", "phonopy, phonon dispersion from given force constants (3 atoms): 2 s on 4 vCPUs (AMD EPYC).", "Together these used 1.7 vCPU-hours."]}}